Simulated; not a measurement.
{"material": "MnAlGe on 4H-SiC(0001)", "family": "contacts to silicon carbide", "design": {"semiconductor": "4H-SiC", "face": "(0001)", "contact": "MnAlGe"}, "method": "Our DFT code. The contact is strained by up to 7% to fit the semiconductor's face, in up to eight orientations. For each, the learned potential PET-MAD searches where the two crystals end and how their outer atoms lie. Cells are ranked by its interface energy plus its energy for straining 1 nm of the contact. The lowest four, of those within 0.4 J/m² of the lowest, are relaxed in r²SCAN with PAW at 480 eV. Each alternates semiconductor and contact, with no vacuum and two interfaces, which are searched separately. Unless the face is polar, its barrier is the mean of the two. The electrostatic potential in the semiconductor's middle places the bulk's HSE06 band edges against r²SCAN's Fermi level, and the result is the mean over the cells. A cell's k-mesh is shifted to leave out the zone's centre and its other high-symmetry points, so that r²SCAN's narrow gap holds the Fermi level back less. VASP supplied the edges' small steps from the k-mesh to the true extrema, and the valence edge's rise by spin–orbit coupling.", "check_against_measurements": {"summary": "This method failed its comparison with measurements on such contacts. Against 8 published barriers of cleanly laid or reacted contacts on bare 6H-SiC, it was 0.39 eV off (root mean square), and 0.18 eV too high on average. Seven more, on oxygen-covered 3C-SiC, were 0.71 eV too low. Over all 15, the difference between two contacts was 0.51 eV off, which is worse than the 0.41 eV of predicting none, and had the right sign in only 12 of 23 pairs that differ by 0.2 eV or more. Most compounds, and interface energies, are unchecked. The calculated gaps are 0.11 to 0.14 eV under the measured ones in Hara's thesis (Kyoto University). So these values are this method's, and aren't known to be a real contact's.", "properties": {}}, "no_result": "2 of its 3 cells gave no result, as their electrons didn't reach self-consistency, their distances or energies were impossible, or their runs were lost.", "run_times": ["structure search with the learned potential PET-MAD, 4 runs (96 to 225 atoms): 566 to 1,240 s each on 16 vCPUs (AMD EPYC, Intel Xeon).", "r²SCAN relaxation in our DFT code, with no result, 2 runs: 8,972 to 32,382 s each on 16 vCPUs (Intel Xeon).", "r²SCAN relaxation in our DFT code (96 atoms): 4,266 s on 16 vCPUs (Intel Xeon).", "r²SCAN single point in our DFT code (96 atoms): 122 s on 16 vCPUs (Intel Xeon)."]}